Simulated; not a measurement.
{"formula": "Cs3B6H12Se4Br", "space_group": "P6_3mc", "property": "point defect", "of": {"defect": "H vacancy", "site": ["H", "6c", 0.4338, 0.5662, 0.8046]}, "method": {"name": "r²SCAN supercell at one k-point, searched from several starting structures in PBEsol, corrected for its size, and set against HSE06's band edges", "program": "VASP 6.6.1, with our DFT code for the band edges and the permittivity, and pydefect 0.10.1 for the correction", "known_error": "Seven anion vacancies' levels were 0.6 eV from measured ones on average; formation energies were 0.5 eV off for Schottky and Frenkel pairs, nearly all in halides, and a like calculation of neutral oxygen vacancies was 0.8 eV off."}, "notes": ["The remaining notes are on the crystal's structure and ground state.", "The gap in r²SCAN is typically 20 to 30% too narrow, by our tests."], "caution": "Some of these results are doubtful; see the notes after them.", "structure": {"cell": {"a": 10.721, "c": 8.887}, "sites": [["Cs", "6c", 0.1558, 0.8442, 0], ["B", "6c", 0.2308, 0.7692, 0.3657], ["B", "6c", 0.4363, 0.5637, 0.6689], ["H", "6c", 0.4338, 0.5662, 0.8046], ["H", "6c", 0.4963, 0.5037, 0.6174], ["H", "12d", 0.1076, 0.4044, 0.3236], ["Se", "2b", "1/3", "2/3", 0.2765], ["Se", "6c", 0.2258, 0.7742, 0.5969], ["Br", "2a", 0, 0, 0.254]], "relaxed_in": "r²SCAN", "starting_structure": "a calculated one from the Materials Project"}, "values": {"host_band_gap_eV": 5.62, "stable_charges": [1, 0, -1], "transition_levels": [{"charges": "+1/0", "above_valence_band_eV": 2.13, "below_conduction_band_eV": 3.49}, {"charges": "0/-1", "above_valence_band_eV": 4.16, "below_conduction_band_eV": 1.46}], "formation_energy_with_fermi_level_at_valence_band_top_eV": {"+1": -0.26, "0": 1.87, "-1": 6.03}, "formation_energy_with_fermi_level_in_mid_gap_eV": 1.87, "growth_for_these_energies": {"chemical_potentials_from_elements_at_0_K_eV": {"H": -0.06}, "in_equilibrium_with": ["solid CsBr from the Materials Project", "solid Cs₃(B₁₂H₁₂)Br from the Materials Project", "solid BSe₂ from the Materials Project", "solid Cs₄B₉Se₉ from the Materials Project"]}, "unpaired_electrons": {"+1": 0, "0": 1, "-1": 0}, "capture_of_a_carrier": {"charge_before": 1, "captures": "electron", "zero_phonon_line_eV": 3.49, "relaxation_energy_eV": 1.08, "mean_phonon_energy_meV": 55, "huang_rhys_factor": null, "classical_barrier_to_nonradiative_capture_eV": 1.35, "emission_peak_if_radiative_eV": 2.41, "emission_width_at_300_K_eV": 0.65}}, "ground_state": {"method": "r²SCAN", "program": "our DFT code", "energy_above_hull_meV_per_atom": 0, "magnetic_order": "none"}, "notes_on_the_results": {"notes": ["Charges from +1 to −1 were calculated, in a supercell of 104 atoms whose images lie 10.7 Å apart. There, at one mean-value k-point, away from Γ, VASP relaxed seven defect structures with PBEsol, and then, with r²SCAN, the best at each charge that the defect held. A relaxation stops, often at its first step in the second functional, once it is predicted to gain under 4 meV more in the first or 8 meV in the second, and that gain is counted. One that runs out of steps may have up to 50 meV left. The size correction (after Kumagai and Oba) uses a static permittivity of 5.4 to 5.9 by axis. Of three sites it is on the one that is lowest at a charge of +1, by 0.02 and 0.03 eV in PBEsol. Its other charges were started only there, and on another site its levels may differ.", "Aligned by the mean electrostatic potential, HSE06's valence-band top lies 0.38 eV below r²SCAN's, and its conduction-band bottom 0.23 eV above r²SCAN's, whose gap is 5.01 eV with the supercell's settings. Unless it is said below, a deep level stays put while those edges move, so its depth changes by that edge's shift.", "At a charge of +1, its nearest B (at first 1.21 Å away) moves about 0.65 Å outwards. At a charge of 0, with one unpaired electron and 77% of the atoms' spin on one B, its nearest B (at first 1.21 Å away) moves about 0.05 Å outwards. At a charge of −1, its nearest B (at first 1.21 Å away) moves about 0.3 Å inwards.", "By these energies the crystal can't form from Br₂ and H₂ at 1000 K and 1 bar (−1.08 eV for Br and −0.71 eV for H), so the growth that needs the least of those gases is taken, whether or not it is the best.", "At a charge of +1 the defect can capture an electron from the conduction-band bottom, which frees 3.49 eV. The atoms then move, by 5.9 amu^½ Å in mass-weighted distance, and give 1.08 eV to phonons, so the emission peaks at 2.41 eV. Of that relaxation, 0.21 eV is the correction for the cell's size, mostly for the ions' polarisation beyond it. The motion and its forces are only those within the cell. By the forces that set off that motion, the phonons' mean energy is 55 meV, and so the Huang–Rhys factor is 19. That makes the band 0.58 eV wide at half its height in the cold, and 0.65 eV at 300 K. The two states' parabolas cross 1.4 eV up, which is the classical barrier to capture without light. Any error in HSE06's gap passes into these energies. Stiff modes rule the phonons' mean energy, and far softer ones the atoms' motion, so that Huang–Rhys factor can't be trusted. The electron is taken from its band's edge, though by this method it first traps itself in this crystal, by 0.77 eV, which would lower the zero-phonon line by as much. In our tests in GaN, this method's emission peaks were 0.15 to 0.9 eV too low.", "With the Fermi level less than 0.26 eV above the valence-band top its energy is below zero, so it would form until it had pushed the Fermi level back.", "HSE06 often makes so wide a gap too narrow, by a few tenths of an eV or, in the widest, by over 2 eV, so levels may lie further from one edge or both than is given, and one just inside the true gap may be missed. The edges' error also passes into the formation energies of charged states, and of those with a shallow or localised carrier."]}, "run_times": {"this_property": ["Our DFT code, r²SCAN single point (52 atoms, 3×3×3 k-mesh): 54 s on 4 vCPUs (Intel Xeon).", "Our DFT code, HSE06 single point with band energies (52 atoms, 12 k-points, bands at 2 k-points): 2.2 min on 32 vCPUs (AMD EPYC).", "Our DFT code, r²SCAN single point with band energies (52 atoms, 36 k-points, bands at 4 k-points): 12 s on 16 vCPUs (AMD EPYC).", "Our DFT code, r²SCAN DFPT Γ-point phonons, permittivity and Born charges with their ground state (52 atoms, 3×3×3 k-mesh, further k-points of its own for the field's response): 4.3 min on 16 vCPUs (Intel Xeon).", "pydefect, finite-size charge corrections, 7 runs: 2 to 3 s each on 4 vCPUs (AMD EPYC), summing to 16 s.", "Its runs, timed or not, include those on the perfect crystal, and any on an element, but not those behind its hull of competing phases."]}}